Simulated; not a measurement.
{"formula": "CsSbS2", "space_group": "P2_1/c", "property": "relaxed structure and ground state", "method": {"name": "SCAN", "program": "VASP 6.6.1", "in_general": "The crystal is relaxed with density functional theory in VASP, a plane-wave PAW code, using SCAN, a meta-GGA functional, with spin. DFT starts from a learned potential's guess (PET-MAD or PET-OMat) where that lies near the starting structure, and from the starting structure too where the guess goes far. A few collinear magnetic orders are tried wherever a moment survives, and the relaxation keeps the starting symmetry unless such an order lowers it. All this is at 0 K, for perfectly ordered crystals, without zero-point energy, spin–orbit coupling, a Hubbard U or long-range dispersion forces. VASP gives the energies, forces and stresses, and our own optimiser moves the atoms and the cell, with the stress corrected for the finite cutoff."}, "structure": {"cell": {"a": 7.776, "b": 9.813, "c": 7.116, "beta": 101.41}, "sites": [["Cs", "4e", 0.1527, 0.0714, 0.2855], ["Sb", "4e", 0.3994, 0.6637, 0.3517], ["S", "4e", 0.189, 0.7491, 0.543], ["S", "4e", 0.3114, 0.0689, 0.8085]], "relaxed_in": "SCAN", "starting_structure": "a measured one from the Crystallography Open Database", "before_relaxation": {"space_group": "P2_1/c", "cell": {"a": 7.715, "b": 9.784, "c": 7.059, "beta": 101.44}, "sites": [["Cs", "4e", 0.1556, 0.0738, 0.2877], ["Sb", "4e", 0.3987, 0.6651, 0.3505], ["S", "4e", 0.1885, 0.7451, 0.5447], ["S", "4e", 0.3118, 0.0662, 0.8022]]}}, "values": {"volume_Å3_per_atom": 33.27, "density_g_per_cm3": 3.98, "formation_energy_eV_per_atom": -0.843, "band_gap_eV": 2.08, "least_direct_gap_eV": 2.22, "magnetic_order": "none"}, "measured": ["Measured at an unlisted temperature: a = 7.715 Å, b = 9.784 Å, c = 7.059 Å and β = 101.44° (Doklady Akademii Nauk SSSR 251, 603, 1980; COD 1530125). The relaxed volume is 1.9% larger. In the measured cell, the relaxed fractional coordinates put every atom within 0.06 Å of its measured place."], "notes_on_the_results": {"notes": ["Relaxed CsSbS₂: space group P2_1/c, 16 atoms in the primitive cell, 33.27 Å³ per atom, 3.98 g/cm³", "Neighbours: Cs has 8 S at 3.60 to 3.83 Å [1 more S at 4.56 Å]. Sb has 4 S (3 at 2.38 to 2.61 and 1 at 3.10 Å) [SbS₄, with angles of 88 to 173°]. S1 has 2 Sb at 2.47 and 2.61 Å (102° apart) and 4 Cs (1 at 3.60, 2 at 3.62 and 1 at 3.64 Å). S2 has 2 Sb at 2.38 and 3.10 Å (92° apart) and 4 Cs at 3.68 to 3.83 Å. The shortest Cs–Sb distance is 3.90 Å and Sb–Sb 3.94 Å.", "Formation energy: −0.843 eV per atom, from bcc Cs (space group Im-3m), rhombohedral Sb (space group R-3m) and orthorhombic S₈ (space group Fddd).", "Magnetism: no moments survive from a start with parallel spins.", "Band gap (SCAN): 2.08 eV, indirect, from a point near k = (0.43, 0.38, 0.13) to a point near k = (0.33, 0, 0). At their nearest, the two edges' k-points lie 0.29 Å⁻¹ apart. The least direct gap is 2.22 eV, at a point near k = (0.5, 0.28, 0). Here k is in the reciprocal axes of the conventional cell."]}, "run_times": {"this_calculation": ["VASP, SCAN single point (16 atoms, 12 k-points, spin-polarised, light settings): 11 min on 4 vCPUs (AMD EPYC).", "VASP, SCAN single point (16 atoms, 40 k-points): 5.5 min on 16 vCPUs (AMD EPYC).", "The learned potential PET-OMat, finite-difference Hessian to precondition DFT's relaxation (16 atoms): 10 s on 4 vCPUs (AMD EPYC).", "VASP, SCAN relaxation (16 atoms, 12 k-points, 10 steps): 15 min on 16 vCPUs (AMD EPYC).", "VASP, SCAN single point with band energies (16 atoms, 20 k-points, bands at 164 k-points): 18 min on 16 vCPUs (AMD EPYC).", "Together these used 11 vCPU-hours."]}}